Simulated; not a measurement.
{"formula": "NbWMo6", "space_group": "P4/mmm", "property": "plasma frequency and Fermi velocity", "method": {"name": "r²SCAN", "program": "The DFT code and BoltzTraP2 26.3.1", "known_error": "In our tests on 28 metals, its plasma frequencies missed the measured ones by 13% in the median and were mostly too high, most of all in the magnets Fe and FeSn, at 1.7 and 2.6 times the measured."}, "notes": ["BoltzTraP2 interpolated the bands from 990 irreducible k-points. The sums over the Fermi surface are at 300 K, without spin–orbit coupling. The plasma frequency is Drude's, unscreened. All electrons are taken to have one mean free path λ, which isn't calculated. Correlations that make electrons heavier are left out."], "structure": {"cell": {"a": 4.482, "c": 6.341}, "sites": [["Nb", "1a", 0, 0, 0], ["W", "1d", 0.5, 0.5, 0.5], ["Mo", "1b", 0, 0, 0.5], ["Mo", "1c", 0.5, 0.5, 0], ["Mo", "4i", 0, 0.5, 0.2522]], "relaxed_in": "r²SCAN", "starting_structure": "a calculated one from the Open Quantum Materials Database"}, "values": {"plasma_frequency_eV": 6.31, "rms_fermi_velocity_1e5_m_per_s": 7.83, "resistivity_times_mean_free_path_1e-16_ohm_m2": 10.6, "lowest_plasma_frequency_eV": 6.3, "highest_plasma_frequency_eV": 6.32, "resistivity_times_mean_free_path_along_best_axis_1e-16_ohm_m2": 10.4, "resistivity_times_mean_free_path_along_worst_axis_1e-16_ohm_m2": 10.7}, "ground_state": {"method": "r²SCAN", "program": "dft", "energy_above_hull_meV_per_atom": 5, "magnetic_order": "none"}, "notes_on_the_results": {"notes": ["The plasma frequency is 6.32 eV in the ab plane and 6.30 along c, with a root mean square of 6.31. On their own k-mesh, these sums have 0.40 states per eV and atom at the Fermi level.", "The resistivity times λ is 10.7 × 10⁻¹⁶ Ω m² in the ab plane and 10.4 along c, with a harmonic mean of 10.6."]}, "run_times": {"this_property": ["r²SCAN single point with band energies, 2 runs (8 atoms, 360 k-points): 12 s (bands at 72 k-points) and 17 s (bands at 168 k-points) on 4 vCPUs (AMD EPYC).", "r²SCAN single point with band energies, 5 runs (8 atoms, 360 k-points): from 10 s (bands at 390 k-points) to 18 s (bands at 990 k-points) on 16 vCPUs (AMD EPYC), summing to 60 s.", "BoltzTraP2, band interpolation and Boltzmann transport, 4 runs (8 atoms, 10 bands): from 14 s (72 irreducible k-points) to 19 s (990 irreducible k-points) on 4 vCPUs (Intel Xeon), summing to 66 s.", "Together these used 22 vCPU-minutes."]}}